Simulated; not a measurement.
{"formula": "Rb3CePu2S6", "space_group": "C2/m", "property": "a calculation that gave no result", "of": {"calculation": "the phonons' Boltzmann equation", "settings": {"functional": "r2SCAN", "temperature": 300, "grain": 100}}, "method": {"name": "the phonons' Boltzmann equation, for the crystal as relaxed in r²SCAN+rVV10", "program": "dft"}, "notes": ["The remaining notes are on the crystal's structure and ground state.", "r²SCAN leaves the 4f electron of trivalent Ce at the Fermi level, which can make an insulator a metal. A partly filled 4f shell has several states in r²SCAN, and a calculation can end in one that is up to 0.1 eV per atom above the lowest.", "A partly filled 5f shell has several states in r²SCAN, and a calculation can end in one that is up to 0.1 eV per atom above the lowest, with another gap and another ranking of the magnetic orders.", "r²SCAN puts the filled 5f levels of plutonium too high and the empty ones too low, so the real gap may be much wider than r²SCAN's.", "r²SCAN+rVV10 can choose the wrong magnetic order, or give one to a crystal that really has none."], "caution": "The crystal's structure or ground state is in some doubt; see the notes after the results.", "structure": {"cell": {"a": 7.228, "b": 12.624, "c": 7.953, "beta": 107.79}, "sites": [["Rb", "2a", 0, 0, 0], ["Rb", "4g", 0, 0.3342, 0], ["Ce", "2d", 0, 0.5, 0.5], ["Pu", "4h", 0, 0.1667, 0.5], ["S", "4i", 0.2267, 0, 0.6964], ["S", "8j", 0.2343, 0.3313, 0.6966]], "relaxed_in": "r²SCAN+rVV10", "starting_structure": "a calculated one from the Alexandria database"}, "ground_state": {"method": "r²SCAN+rVV10", "program": "dft", "energy_above_hull_meV_per_atom": 0, "magnetic_order": "ferromagnetic", "kind_of_order_is_decided_in_this_method": false}, "notes_on_the_results": {"notes": ["The conductivity isn't settled, since in 1 of the first 2 pairs of displaced supercells the electrons settled with other magnetic moments than the crystal's at rest.", "The remaining notes are on the crystal's structure and ground state.", "The ground state's moments on plutonium are the spins alone, without the orbital moments that spin–orbit coupling brings. The real moments on plutonium, and their order, may be quite different, or they may vanish.", "The magnetic order is undecided, since the states that were compared may fill their orbitals differently."]}, "run_times": {"this_calculation": ["Drawing of randomly displaced supercells: 1 s on 4 vCPUs (AMD EPYC).", "r²SCAN+rVV10 single point, with its SCF unconverged, 2 runs (60 atoms, 12 k-points, spin-polarised): 30 to 34 min each on 16 vCPUs (Intel Xeon).", "r²SCAN+rVV10 single point, 2 runs (60 atoms, 12 k-points, spin-polarised): 2.6 h each on 32 vCPUs (Intel Xeon).", "r²SCAN+rVV10 single point, 2 runs (36 atoms, 3×3×3 k-mesh, spin-polarised): 35 to 37 min each on 16 vCPUs (Intel Xeon).", "Together these used 203 vCPU-hours."]}}